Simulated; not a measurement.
{"material": "amorphous In₈₂Sn₁₈ oxide", "family": "amorphous oxide semiconductors", "design": {"base": "In", "second": "Sn", "second_percent": 18, "third": null, "third_percent": 0, "fourth": null, "fourth_percent": 0}, "nominal_atomic_percent": {"In": 31.66, "O": 61.39, "Sn": 6.95}, "method": "One cell of this glass, which learned potentials quenched from the melt and DFT then relaxed. One cell's values scatter about the glass's. Springs kept the hot anions from pairing. So fast a quench leaves more disorder than a real glass has, and the composition may really crystallise or unmix. VASP then calculated the cells in r²SCAN+rVV10 at one k-point, without spin. A cell counts as relaxed if no force is over 0.15 eV/Å. A learned potential proposes how the ions follow a strain or a field, and directions in which it slides are pinned. That can leave one cell's modulus a fifth too high. The moduli are Voigt's averages, an upper bound. Neighbours are counted within 1.32 times the cation's usual distance to its three nearest anions, and their means are over the cations. The mean bond length averages each kind of bond's median. The formation energy is from the elements' crystals and molecules, whose runs had their own cutoff and k-meshes, with no correction. The electrons' responses are plain r²SCAN's. ε∞ is from our DFT code, by perturbation theory on a 3×3×3 mesh, with the cells as VASP had relaxed them. The ions' part of κ is VASP's, with Born charges from a finite field at one k-point. The spectrum is VASP's, of independent electrons on a 3×3×3 mesh, with the empty bands raised by HSE06's shift. Tauc's line is fitted where α is 30,000 to 200,000 per cm, and no gap is given where it ends well below the cells' lowest transitions. The index is at 633 nm, from our DFT code's ε∞, with that spectrum's dispersion.", "check_against_measurements": {"summary": "Against measurements on dense films and bulk glasses of oxides and oxynitrides, this method's mean error, and its root-mean-square error in a change, were: density 1% low and 5% (45 cases); Young's modulus 18% low and 21% (29 cases); index 1% high and 3% (34 cases); dielectric constant κ 3% low and 37% (76 cases); Tauc gap 13% low and 23% (31 cases, and 1 with no value). Over amorphous materials of all sorts, they were 1% high and 2% for 50 bond lengths, and 1% high and 13% for 53 coordination numbers. No formation energy or thermal conductivity was compared. Those cases had ε∞ from VASP's finite field at one k-point, so the index and κ with our DFT code's ε∞ haven't been compared with measurements.", "properties": {"density": {"bar": "met", "least_change_taken_as_resolved": "12%"}, "Young's modulus": {"bar": "missed, with an error in a change of 21% (23% among films), against a bar of 11% and 64% for predicting no change", "least_change_taken_as_resolved": "26%"}, "refractive index": {"bar": "missed, with an error in a change of 4.1% among films, against a bar of 3.5% and 19% for predicting no change", "least_change_taken_as_resolved": "7%"}, "dielectric constant κ": {"bar": "missed, with an error in a change of 37% (45% among films), against a bar of 15% and 90% for predicting no change", "least_change_taken_as_resolved": "57%"}, "mean bond length": {"bar": "missed, with an error in a change of 2.7% among films, against a bar of 2% and 22% for predicting no change", "least_change_taken_as_resolved": "4%"}, "mean coordination number": {"bar": "missed, with an error in a change of 13% (15% among films), against a bar of 10% and 69% for predicting no change", "least_change_taken_as_resolved": "17%"}}}, "atoms_in_the_cell": {"In": 32, "O": 62, "Sn": 7}, "density_g_per_cm3": 6.729, "youngs_modulus_gpa": 97.714, "mean_coordination": 5.667, "mean_bond_length_angstrom": 2.134, "formation_energy_ev_per_atom": -1.765, "static_dielectric_constant": 16.396, "refractive_index": 2.183, "bulk_modulus_gpa": 104.75, "shear_modulus_gpa": 36.338, "electronic_dielectric_constant": 4.444, "hse06_gap_between_levels_at_gamma_ev": 2.078, "failures": [], "structure_from_the_learned_potential": {"cubic_cell_side_angstrom": 11.084, "positions_angstrom": {"In": [[4.663, 9.673, 2.569], [2.556, 2.373, 2.104], [5.879, 5.54, 8.33], [8.68, 10.341, 2.747], [0.056, 8.016, 9.548], [6.368, 3.082, 5.55], [0.945, 2.476, 10.437], [0.534, 10.688, 1.196], [8.816, 7.142, 4.576], [5.188, 9.064, 8.258], [4.495, 4.936, 2.824], [2.163, 10.649, 8.783], [8.876, 4.716, 6.646], [3.298, 4.726, 5.788], [5.905, 1.819, 2.367], [3.708, 1.377, 4.845], [0.449, 2.555, 6.924], [5.507, 7.641, 5.178], [8.722, 1.597, 7.591], [0.437, 4.694, 3.801], [6.004, 0.985, 9.054], [3.437, 2.633, 8.278], [0.996, 5.469, 0.771], [2.896, 8.493, 0.059], [11.017, 10.253, 5.369], [0.459, 7.105, 6.201], [9.311, 4.974, 9.796], [2.392, 5.493, 9.008], [6.124, 7.068, 11.03], [8.264, 8.035, 7.606], [9.667, 1.773, 4.277], [8.173, 9.887, 10.584]], "O": [[8.133, 1.199, 9.653], [0.308, 4.43, 10.115], [4.334, 2.836, 6.284], [3.437, 9.027, 9.257], [6.3, 9.325, 3.914], [1.802, 5.977, 4.802], [7.331, 6.803, 5.882], [8.407, 11.059, 4.69], [8.649, 5.968, 2.707], [1.958, 1.093, 0.671], [4.177, 0.62, 2.595], [1.369, 1.534, 8.581], [9.854, 9.531, 0.935], [0.925, 3.762, 1.978], [9.076, 3.94, 0.529], [1.095, 9.696, 10.358], [3.683, 8.45, 3.981], [5.373, 2.958, 9.224], [10.474, 1.243, 0.189], [5.968, 1.345, 4.398], [6.298, 10.158, 9.718], [3.196, 3.254, 3.888], [4.775, 8.443, 0.944], [7.098, 5.086, 10.045], [8.496, 2.892, 5.6], [1.4, 9.7, 7.063], [2.839, 3.643, 10.06], [9.372, 9.073, 9.058], [4.553, 5.824, 10.227], [4.328, 3.29, 1.418], [4.52, 10.74, 5.775], [6.804, 1.087, 7.038], [7.611, 0.224, 1.244], [3.988, 0.617, 8.496], [9.212, 6.186, 8.09], [1.17, 8.541, 4.751], [6.898, 4.314, 7.089], [7.708, 8.129, 0.699], [1.985, 9.113, 1.886], [10.179, 5.662, 5.249], [6.75, 9.305, 6.789], [9.383, 8.497, 3.246], [0.221, 6.613, 2.458], [1.932, 3.927, 7.236], [1.793, 6.86, 10.56], [2.875, 6.085, 2.071], [4.782, 5.743, 4.689], [6.471, 7.495, 8.846], [6.331, 3.762, 3.448], [6.072, 5.409, 1.395], [10.329, 0.861, 6.448], [0.24, 2.931, 4.838], [8.598, 2.453, 2.567], [10.636, 0.081, 3.272], [6.742, 2.763, 0.714], [2.02, 0.125, 4.903], [10.177, 6.665, 10.957], [9.851, 8.448, 6.08], [4.096, 8.184, 6.621], [9.813, 3.333, 8.044], [0.983, 6.824, 8.098], [3.966, 5.482, 7.614]], "Sn": [[8.651, 1.913, 0.474], [6.559, 10.779, 5.459], [2.892, 9.513, 5.679], [7.736, 4.327, 2.058], [1.997, 7.508, 3.187], [5.309, 4.062, 10.885], [9.474, 7.508, 1.514]]}}, "structure_relaxed_by_dft": {"cubic_cell_side_angstrom": 11.07, "positions_angstrom": {"In": [[4.668, 9.663, 2.581], [2.569, 2.365, 2.078], [5.876, 5.56, 8.286], [8.671, 10.324, 2.76], [0.059, 7.998, 9.519], [6.364, 3.062, 5.541], [0.944, 2.478, 10.422], [0.537, 10.67, 1.196], [8.764, 7.134, 4.578], [5.181, 9.09, 8.273], [4.486, 4.927, 2.796], [2.159, 10.628, 8.804], [8.881, 4.697, 6.638], [3.288, 4.7, 5.752], [5.925, 1.782, 2.344], [3.703, 1.369, 4.815], [0.46, 2.536, 6.912], [5.459, 7.626, 5.17], [8.716, 1.591, 7.588], [0.408, 4.684, 3.779], [6.007, 0.993, 9.049], [3.44, 2.615, 8.25], [0.991, 5.459, 0.756], [2.894, 8.446, 0.081], [10.977, 10.225, 5.375], [0.442, 7.077, 6.183], [9.297, 4.968, 9.774], [2.395, 5.481, 8.979], [6.114, 7.067, 11.014], [8.252, 8.035, 7.605], [9.663, 1.767, 4.27], [8.166, 9.884, 10.583]], "O": [[8.139, 1.19, 9.649], [0.304, 4.424, 10.089], [4.329, 2.818, 6.257], [3.439, 9.014, 9.28], [6.31, 9.302, 3.922], [1.789, 5.959, 4.78], [7.28, 6.835, 5.903], [8.423, 11.03, 4.715], [8.631, 5.962, 2.715], [1.969, 1.078, 0.645], [4.157, 0.625, 2.595], [1.374, 1.525, 8.575], [9.832, 9.527, 0.942], [0.939, 3.75, 1.963], [9.064, 3.953, 0.531], [1.083, 9.671, 10.361], [3.672, 8.447, 3.987], [5.366, 2.956, 9.194], [10.467, 1.248, 0.205], [5.984, 1.326, 4.376], [6.274, 10.167, 9.769], [3.195, 3.261, 3.869], [4.777, 8.429, 0.963], [7.091, 5.073, 10.002], [8.492, 2.887, 5.585], [1.388, 9.679, 7.086], [2.839, 3.634, 10.033], [9.355, 9.056, 9.064], [4.541, 5.825, 10.2], [4.32, 3.288, 1.386], [4.519, 10.718, 5.739], [6.79, 1.12, 7.026], [7.576, 0.241, 1.284], [3.997, 0.593, 8.474], [9.22, 6.188, 8.065], [1.162, 8.532, 4.758], [6.894, 4.325, 7.053], [7.704, 8.112, 0.705], [1.967, 9.092, 1.894], [10.145, 5.653, 5.22], [6.77, 9.366, 6.856], [9.374, 8.481, 3.257], [0.218, 6.601, 2.449], [1.932, 3.915, 7.21], [1.781, 6.842, 10.528], [2.877, 6.099, 2.048], [4.762, 5.739, 4.66], [6.466, 7.507, 8.847], [6.313, 3.744, 3.43], [6.076, 5.406, 1.379], [10.323, 0.849, 6.459], [0.242, 2.934, 4.831], [8.605, 2.466, 2.565], [10.636, 0.078, 3.267], [6.734, 2.755, 0.692], [2.0, 0.144, 4.936], [10.158, 6.656, 10.941], [9.824, 8.429, 6.074], [4.091, 8.192, 6.639], [9.809, 3.324, 8.04], [1.0, 6.813, 8.07], [3.963, 5.461, 7.575]], "Sn": [[8.647, 1.922, 0.479], [6.562, 10.766, 5.465], [2.874, 9.509, 5.695], [7.724, 4.325, 2.059], [1.989, 7.495, 3.194], [5.31, 4.062, 10.851], [9.468, 7.501, 1.518]]}}, "run_times": ["r²SCAN response to a field in our DFT code, 4 runs (101 atoms): 29 to 46 s each on one H100."]}